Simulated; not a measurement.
{"series": "A molecule breaks one of a surface atom's bonds (the etchant: H₂O; the proton's relay: H₂O; the atom's end groups: H; the atom's bonds to the solid: 3; the kind of bond: one to the solid)", "what_changes": "the surface and its site, and where an atom has unlike bonds the one that breaks", "about": "These values are gathered from the members' own records, and the series may have further members that aren't given here. A pair of members is compared in the methods that have both. The methods disagree on it if two put it in opposite orders, each by more than any stated margin, and it's otherwise too close to tell if one is within that margin. Signs are counted likewise. A percentage is null where the mean size is within the margin. Agreement between methods doesn't show that they're right.", "quantities": [{"quantity": "the barrier from the lowest earlier minimum on the surface to the saddle, in eV", "methods_and_checks": ["Plane-wave PAW DFT on slabs in VASP 6.6.1, with no zero-point terms. A learned potential proposed the structures, r²SCAN+rVV10 converged them, and any other method is a single point on those. Where 17 saddles from the same search were set against experiments, mostly for small molecules on silicon and metals, r²SCAN+rVV10's energy from the gas was off by 0.38 eV on average (70% of their mean size), and too low in 16. Against seven measured activation energies of eliminations from silanes, halodisilanes and germanes in the gas, r²SCAN+rVV10 with zero-point terms was off by 0.18 eV on average (8%), and missed our mark on the changes between like reactions (0.28 eV off, or about 100% of their mean size). On those molecules ωB97M-V (7%) and CCSD(T) (5%) met our marks. The highest step of one atom's removal didn't predict the measured activation energies of eight whole etches of Si and SiO₂, and missed our mark. Three of those, all by halogens or their atoms, had a stage for which no path to a stable product was found, and the other five were off by 0.8 eV on average (about 80%). These checks, and any counts of repeated searches, are from calculations in our DFT code, another code. The quickest 26 of 28 steps that were searched afresh in both codes had the same sort of outcome, though in one a search found only a part of the path. Their r²SCAN+rVV10 barriers and other energies differed by a mean 0.018 eV (under 2%), and by at most 0.05 eV but for two reaction energies (0.13 and 0.28 eV), whose searches probably found different products. The other 2 weren't compared. RPBE has no dispersion term, so can put a state that dispersion binds, as it does a large adsorbed molecule, far too high. The methods' agreement is therefore also counted without it. A value “on a cluster” is a hybrid's on the slab, corrected to the named method on a cluster that is cut from it, and so isn't independent of that hybrid's."], "members": [{"member": "Ge(100)-(2×1), with one H on each dimer atom; site 1; (*Ge)₂(*GeH)GeH; bond to *Ge (a back bond)", "r²SCAN+rVV10": 1.9, "HSE06-D3(BJ)": 2.07, "rev-vdW-DF2": 1.77, "RPBE": 1.98, "ωB97M-V on a cluster": 2.21}, {"member": "Ge(100)-(2×1), with one H on each dimer atom; site 1; (*Ge)₂(*GeH)GeH; bond to *GeH (a dimer bond)", "r²SCAN+rVV10": 1.22, "HSE06-D3(BJ)": 1.24, "rev-vdW-DF2": 1.07, "RPBE": 1.12, "ωB97M-V on a cluster": 1.37}, {"member": "Ge(110), with one H on each top Ge atom; site 1; (*Ge)(*GeH)₂GeH; bond to *Ge (a back bond)", "r²SCAN+rVV10": 1.74, "HSE06-D3(BJ)": 1.93, "rev-vdW-DF2": 1.58, "RPBE": 1.99, "ωB97M-V on a cluster": 2.02}, {"member": "Ge(110), with one H on each top Ge atom; site 1; (*Ge)(*GeH)₂GeH; bond to *GeH (a chain bond)", "r²SCAN+rVV10": 1.97, "HSE06-D3(BJ)": 2.11, "rev-vdW-DF2": 1.9, "RPBE": 2.4, "ωB97M-V on a cluster": 2.23}, {"member": "Ge(111), with one H on each top Ge atom; site 1; (*Ge)₃GeH; bond to *Ge (a back bond)", "r²SCAN+rVV10": 2.55, "HSE06-D3(BJ)": 2.75, "rev-vdW-DF2": 2.43, "RPBE": 2.88, "ωB97M-V on a cluster": 2.88}, {"member": "Si(110), with one H on each top Si atom; site 1; (*Si)(*SiH)₂SiH; bond to *Si (a back bond)", "note": "Only a later part of the step has a saddle."}, {"member": "Si(110), with one H on each top Si atom; site 1; (*Si)(*SiH)₂SiH; bond to *SiH (a chain bond)", "note": "Its own record lists a doubt.", "r²SCAN+rVV10": 1.92, "CCSD(T) on a cluster": 2.25, "HSE06-D3(BJ)": 1.95, "rev-vdW-DF2": 1.87, "RPBE": 2.37, "ωB97M-V on a cluster": 2.08}], "agreement": {"margin": 0.03, "all methods but RPBE and ωB97M-V on a cluster and CCSD(T) on a cluster": {"on_each_member's_sign": {"agree": 6, "disagree": 0}, "on_each_pair's_order": {"agree": 12, "disagree": 1, "too_close_to_tell": 2}}, "all methods": {"on_each_member's_sign": {"agree": 6, "disagree": 0}, "on_each_pair's_order": {"agree": 10, "disagree": 1, "too_close_to_tell": 4}}, "HSE06-D3(BJ) against r²SCAN+rVV10": {"on_each_member's_sign": {"agree": 6, "disagree": 0}, "on_each_pair's_order": {"agree": 13, "disagree": 0, "too_close_to_tell": 2}, "mean_difference": 0.125, "mean_absolute_difference_as_percent_of_the_mean_size": 6.6, "mean_absolute_difference_in_changes_between_members_as_percent_of_their_mean_size": 19.2}, "rev-vdW-DF2 against r²SCAN+rVV10": {"on_each_member's_sign": {"agree": 6, "disagree": 0}, "on_each_pair's_order": {"agree": 13, "disagree": 0, "too_close_to_tell": 2}, "mean_difference": -0.113, "mean_absolute_difference_as_percent_of_the_mean_size": 6.0, "mean_absolute_difference_in_changes_between_members_as_percent_of_their_mean_size": 10.9}, "RPBE against r²SCAN+rVV10": {"on_each_member's_sign": {"agree": 6, "disagree": 0}, "on_each_pair's_order": {"agree": 12, "disagree": 0, "too_close_to_tell": 3}, "mean_difference": 0.24, "mean_absolute_difference_as_percent_of_the_mean_size": 14.5, "mean_absolute_difference_in_changes_between_members_as_percent_of_their_mean_size": 52.7}, "ωB97M-V on a cluster against r²SCAN+rVV10": {"on_each_member's_sign": {"agree": 6, "disagree": 0}, "on_each_pair's_order": {"agree": 13, "disagree": 0, "too_close_to_tell": 2}, "mean_difference": 0.248, "mean_absolute_difference_as_percent_of_the_mean_size": 13.2, "mean_absolute_difference_in_changes_between_members_as_percent_of_their_mean_size": 18.6}}}, {"quantity": "the largest rise on the whole way from the reactants to the products, any desorption included, in eV", "methods_and_checks": ["Plane-wave PAW DFT on slabs in VASP 6.6.1, with no zero-point terms. A learned potential proposed the structures, r²SCAN+rVV10 converged them, and any other method is a single point on those. Where 17 saddles from the same search were set against experiments, mostly for small molecules on silicon and metals, r²SCAN+rVV10's energy from the gas was off by 0.38 eV on average (70% of their mean size), and too low in 16. Against seven measured activation energies of eliminations from silanes, halodisilanes and germanes in the gas, r²SCAN+rVV10 with zero-point terms was off by 0.18 eV on average (8%), and missed our mark on the changes between like reactions (0.28 eV off, or about 100% of their mean size). On those molecules ωB97M-V (7%) and CCSD(T) (5%) met our marks. The highest step of one atom's removal didn't predict the measured activation energies of eight whole etches of Si and SiO₂, and missed our mark. Three of those, all by halogens or their atoms, had a stage for which no path to a stable product was found, and the other five were off by 0.8 eV on average (about 80%). These checks, and any counts of repeated searches, are from calculations in our DFT code, another code. The quickest 26 of 28 steps that were searched afresh in both codes had the same sort of outcome, though in one a search found only a part of the path. Their r²SCAN+rVV10 barriers and other energies differed by a mean 0.018 eV (under 2%), and by at most 0.05 eV but for two reaction energies (0.13 and 0.28 eV), whose searches probably found different products. The other 2 weren't compared. RPBE has no dispersion term, so can put a state that dispersion binds, as it does a large adsorbed molecule, far too high. The methods' agreement is therefore also counted without it. A value “on a cluster” is a hybrid's on the slab, corrected to the named method on a cluster that is cut from it, and so isn't independent of that hybrid's."], "members": [{"member": "Ge(100)-(2×1), with one H on each dimer atom; site 1; (*Ge)₂(*GeH)GeH; bond to *Ge (a back bond)", "r²SCAN+rVV10": 1.9, "HSE06-D3(BJ)": 2.07, "rev-vdW-DF2": 1.77, "RPBE": 2.07, "ωB97M-V on a cluster": 2.21}, {"member": "Ge(100)-(2×1), with one H on each dimer atom; site 1; (*Ge)₂(*GeH)GeH; bond to *GeH (a dimer bond)", "r²SCAN+rVV10": 1.22, "HSE06-D3(BJ)": 1.24, "rev-vdW-DF2": 1.07, "RPBE": 1.2, "ωB97M-V on a cluster": 1.37}, {"member": "Ge(110), with one H on each top Ge atom; site 1; (*Ge)(*GeH)₂GeH; bond to *Ge (a back bond)", "r²SCAN+rVV10": 1.74, "HSE06-D3(BJ)": 1.93, "rev-vdW-DF2": 1.58, "RPBE": 1.99, "ωB97M-V on a cluster": 2.02}, {"member": "Ge(110), with one H on each top Ge atom; site 1; (*Ge)(*GeH)₂GeH; bond to *GeH (a chain bond)", "r²SCAN+rVV10": 1.97, "HSE06-D3(BJ)": 2.11, "rev-vdW-DF2": 1.9, "RPBE": 2.4, "ωB97M-V on a cluster": 2.23}, {"member": "Ge(111), with one H on each top Ge atom; site 1; (*Ge)₃GeH; bond to *Ge (a back bond)", "r²SCAN+rVV10": 2.55, "HSE06-D3(BJ)": 2.75, "rev-vdW-DF2": 2.43, "RPBE": 2.91, "ωB97M-V on a cluster": 2.88}, {"member": "Si(110), with one H on each top Si atom; site 1; (*Si)(*SiH)₂SiH; bond to *Si (a back bond)", "note": "Only a later part of the step has a saddle."}, {"member": "Si(110), with one H on each top Si atom; site 1; (*Si)(*SiH)₂SiH; bond to *SiH (a chain bond)", "note": "Its own record lists a doubt.", "r²SCAN+rVV10": 1.92, "CCSD(T) on a cluster": 2.25, "HSE06-D3(BJ)": 1.95, "rev-vdW-DF2": 1.87, "RPBE": 2.37, "ωB97M-V on a cluster": 2.08}], "agreement": {"margin": 0.03, "all methods but RPBE and ωB97M-V on a cluster and CCSD(T) on a cluster": {"on_each_member's_sign": {"agree": 6, "disagree": 0}, "on_each_pair's_order": {"agree": 12, "disagree": 1, "too_close_to_tell": 2}}, "all methods": {"on_each_member's_sign": {"agree": 6, "disagree": 0}, "on_each_pair's_order": {"agree": 11, "disagree": 1, "too_close_to_tell": 3}}, "HSE06-D3(BJ) against r²SCAN+rVV10": {"on_each_member's_sign": {"agree": 6, "disagree": 0}, "on_each_pair's_order": {"agree": 13, "disagree": 0, "too_close_to_tell": 2}, "mean_difference": 0.125, "mean_absolute_difference_as_percent_of_the_mean_size": 6.6, "mean_absolute_difference_in_changes_between_members_as_percent_of_their_mean_size": 19.2}, "rev-vdW-DF2 against r²SCAN+rVV10": {"on_each_member's_sign": {"agree": 6, "disagree": 0}, "on_each_pair's_order": {"agree": 13, "disagree": 0, "too_close_to_tell": 2}, "mean_difference": -0.113, "mean_absolute_difference_as_percent_of_the_mean_size": 6.0, "mean_absolute_difference_in_changes_between_members_as_percent_of_their_mean_size": 10.9}, "RPBE against r²SCAN+rVV10": {"on_each_member's_sign": {"agree": 6, "disagree": 0}, "on_each_pair's_order": {"agree": 13, "disagree": 0, "too_close_to_tell": 2}, "mean_difference": 0.273, "mean_absolute_difference_as_percent_of_the_mean_size": 14.9, "mean_absolute_difference_in_changes_between_members_as_percent_of_their_mean_size": 44.0}, "ωB97M-V on a cluster against r²SCAN+rVV10": {"on_each_member's_sign": {"agree": 6, "disagree": 0}, "on_each_pair's_order": {"agree": 13, "disagree": 0, "too_close_to_tell": 2}, "mean_difference": 0.248, "mean_absolute_difference_as_percent_of_the_mean_size": 13.2, "mean_absolute_difference_in_changes_between_members_as_percent_of_their_mean_size": 18.6}}}, {"quantity": "the saddle's energy from the gas, in eV", "methods_and_checks": ["Plane-wave PAW DFT on slabs in VASP 6.6.1, with no zero-point terms. A learned potential proposed the structures, r²SCAN+rVV10 converged them, and any other method is a single point on those. Where 17 saddles from the same search were set against experiments, mostly for small molecules on silicon and metals, r²SCAN+rVV10's energy from the gas was off by 0.38 eV on average (70% of their mean size), and too low in 16. Against seven measured activation energies of eliminations from silanes, halodisilanes and germanes in the gas, r²SCAN+rVV10 with zero-point terms was off by 0.18 eV on average (8%), and missed our mark on the changes between like reactions (0.28 eV off, or about 100% of their mean size). On those molecules ωB97M-V (7%) and CCSD(T) (5%) met our marks. The highest step of one atom's removal didn't predict the measured activation energies of eight whole etches of Si and SiO₂, and missed our mark. Three of those, all by halogens or their atoms, had a stage for which no path to a stable product was found, and the other five were off by 0.8 eV on average (about 80%). These checks, and any counts of repeated searches, are from calculations in our DFT code, another code. The quickest 26 of 28 steps that were searched afresh in both codes had the same sort of outcome, though in one a search found only a part of the path. Their r²SCAN+rVV10 barriers and other energies differed by a mean 0.018 eV (under 2%), and by at most 0.05 eV but for two reaction energies (0.13 and 0.28 eV), whose searches probably found different products. The other 2 weren't compared. RPBE has no dispersion term, so can put a state that dispersion binds, as it does a large adsorbed molecule, far too high. The methods' agreement is therefore also counted without it. A value “on a cluster” is a hybrid's on the slab, corrected to the named method on a cluster that is cut from it, and so isn't independent of that hybrid's."], "members": [{"member": "Ge(100)-(2×1), with one H on each dimer atom; site 1; (*Ge)₂(*GeH)GeH; bond to *Ge (a back bond)", "r²SCAN+rVV10": 1.22, "HSE06-D3(BJ)": 1.47, "rev-vdW-DF2": 1.18, "RPBE": 2.07, "ωB97M-V on a cluster": 1.59}, {"member": "Ge(100)-(2×1), with one H on each dimer atom; site 1; (*Ge)₂(*GeH)GeH; bond to *GeH (a dimer bond)", "r²SCAN+rVV10": 0.54, "HSE06-D3(BJ)": 0.64, "rev-vdW-DF2": 0.48, "RPBE": 1.2, "ωB97M-V on a cluster": 0.75}, {"member": "Ge(110), with one H on each top Ge atom; site 1; (*Ge)(*GeH)₂GeH; bond to *Ge (a back bond)", "r²SCAN+rVV10": 1.19, "HSE06-D3(BJ)": 1.44, "rev-vdW-DF2": 1.09, "RPBE": 1.9, "ωB97M-V on a cluster": 1.54}, {"member": "Ge(110), with one H on each top Ge atom; site 1; (*Ge)(*GeH)₂GeH; bond to *GeH (a chain bond)", "r²SCAN+rVV10": 1.44, "HSE06-D3(BJ)": 1.62, "rev-vdW-DF2": 1.42, "RPBE": 2.31, "ωB97M-V on a cluster": 1.74}, {"member": "Ge(111), with one H on each top Ge atom; site 1; (*Ge)₃GeH; bond to *Ge (a back bond)", "r²SCAN+rVV10": 2.01, "HSE06-D3(BJ)": 2.27, "rev-vdW-DF2": 1.95, "RPBE": 2.91, "ωB97M-V on a cluster": 2.41}, {"member": "Si(110), with one H on each top Si atom; site 1; (*Si)(*SiH)₂SiH; bond to *Si (a back bond)", "note": "Only a later part of the step has a saddle."}, {"member": "Si(110), with one H on each top Si atom; site 1; (*Si)(*SiH)₂SiH; bond to *SiH (a chain bond)", "note": "Its own record lists a doubt.", "r²SCAN+rVV10": 1.4, "CCSD(T) on a cluster": 1.8, "HSE06-D3(BJ)": 1.47, "rev-vdW-DF2": 1.38, "RPBE": 2.28, "ωB97M-V on a cluster": 1.59}], "agreement": {"margin": 0.03, "all methods but RPBE and ωB97M-V on a cluster and CCSD(T) on a cluster": {"on_each_member's_sign": {"agree": 6, "disagree": 0}, "on_each_pair's_order": {"agree": 12, "disagree": 0, "too_close_to_tell": 3}}, "all methods": {"on_each_member's_sign": {"agree": 6, "disagree": 0}, "on_each_pair's_order": {"agree": 11, "disagree": 0, "too_close_to_tell": 4}}, "HSE06-D3(BJ) against r²SCAN+rVV10": {"on_each_member's_sign": {"agree": 6, "disagree": 0}, "on_each_pair's_order": {"agree": 12, "disagree": 0, "too_close_to_tell": 3}, "mean_difference": 0.185, "mean_absolute_difference_as_percent_of_the_mean_size": 14.2, "mean_absolute_difference_in_changes_between_members_as_percent_of_their_mean_size": 17.8}, "rev-vdW-DF2 against r²SCAN+rVV10": {"on_each_member's_sign": {"agree": 6, "disagree": 0}, "on_each_pair's_order": {"agree": 14, "disagree": 0, "too_close_to_tell": 1}, "mean_difference": -0.05, "mean_absolute_difference_as_percent_of_the_mean_size": 3.8, "mean_absolute_difference_in_changes_between_members_as_percent_of_their_mean_size": 6.5}, "RPBE against r²SCAN+rVV10": {"on_each_member's_sign": {"agree": 6, "disagree": 0}, "on_each_pair's_order": {"agree": 13, "disagree": 0, "too_close_to_tell": 2}, "mean_difference": 0.812, "mean_absolute_difference_as_percent_of_the_mean_size": 62.4, "mean_absolute_difference_in_changes_between_members_as_percent_of_their_mean_size": 20.9}, "ωB97M-V on a cluster against r²SCAN+rVV10": {"on_each_member's_sign": {"agree": 6, "disagree": 0}, "on_each_pair's_order": {"agree": 13, "disagree": 0, "too_close_to_tell": 2}, "mean_difference": 0.303, "mean_absolute_difference_as_percent_of_the_mean_size": 23.3, "mean_absolute_difference_in_changes_between_members_as_percent_of_their_mean_size": 19.1}}}, {"quantity": "the adsorption energy, in eV", "methods_and_checks": ["Plane-wave PAW DFT on slabs in VASP 6.6.1, with no zero-point terms. A learned potential proposed the structures, r²SCAN+rVV10 converged them, and any other method is a single point on those. Where 17 saddles from the same search were set against experiments, mostly for small molecules on silicon and metals, r²SCAN+rVV10's energy from the gas was off by 0.38 eV on average (70% of their mean size), and too low in 16. Against seven measured activation energies of eliminations from silanes, halodisilanes and germanes in the gas, r²SCAN+rVV10 with zero-point terms was off by 0.18 eV on average (8%), and missed our mark on the changes between like reactions (0.28 eV off, or about 100% of their mean size). On those molecules ωB97M-V (7%) and CCSD(T) (5%) met our marks. The highest step of one atom's removal didn't predict the measured activation energies of eight whole etches of Si and SiO₂, and missed our mark. Three of those, all by halogens or their atoms, had a stage for which no path to a stable product was found, and the other five were off by 0.8 eV on average (about 80%). These checks, and any counts of repeated searches, are from calculations in our DFT code, another code. The quickest 26 of 28 steps that were searched afresh in both codes had the same sort of outcome, though in one a search found only a part of the path. Their r²SCAN+rVV10 barriers and other energies differed by a mean 0.018 eV (under 2%), and by at most 0.05 eV but for two reaction energies (0.13 and 0.28 eV), whose searches probably found different products. The other 2 weren't compared. RPBE has no dispersion term, so can put a state that dispersion binds, as it does a large adsorbed molecule, far too high. The methods' agreement is therefore also counted without it. A value “on a cluster” is a hybrid's on the slab, corrected to the named method on a cluster that is cut from it, and so isn't independent of that hybrid's."], "members": [{"member": "Ge(100)-(2×1), with one H on each dimer atom; site 1; (*Ge)₂(*GeH)GeH; bond to *Ge (a back bond)", "r²SCAN+rVV10": -0.68, "HSE06-D3(BJ)": -0.6, "rev-vdW-DF2": -0.58, "RPBE": 0.09, "ωB97M-V on a cluster": -0.62}, {"member": "Ge(100)-(2×1), with one H on each dimer atom; site 1; (*Ge)₂(*GeH)GeH; bond to *GeH (a dimer bond)", "r²SCAN+rVV10": -0.68, "HSE06-D3(BJ)": -0.6, "rev-vdW-DF2": -0.6, "RPBE": 0.08, "ωB97M-V on a cluster": -0.62}, {"member": "Ge(110), with one H on each top Ge atom; site 1; (*Ge)(*GeH)₂GeH; bond to *Ge (a back bond)", "r²SCAN+rVV10": -0.54, "HSE06-D3(BJ)": -0.5, "rev-vdW-DF2": -0.5, "RPBE": -0.09, "ωB97M-V on a cluster": -0.49}, {"member": "Ge(110), with one H on each top Ge atom; site 1; (*Ge)(*GeH)₂GeH; bond to *GeH (a chain bond)", "r²SCAN+rVV10": -0.54, "HSE06-D3(BJ)": -0.49, "rev-vdW-DF2": -0.48, "RPBE": -0.08, "ωB97M-V on a cluster": -0.49}, {"member": "Ge(111), with one H on each top Ge atom; site 1; (*Ge)₃GeH; bond to *Ge (a back bond)", "r²SCAN+rVV10": -0.54, "HSE06-D3(BJ)": -0.47, "rev-vdW-DF2": -0.48, "RPBE": 0.03, "ωB97M-V on a cluster": -0.47}, {"member": "Si(110), with one H on each top Si atom; site 1; (*Si)(*SiH)₂SiH; bond to *Si (a back bond)", "note": "Its own record lists a doubt. Its path starts with one bond already parted, for which no saddle was located.", "r²SCAN+rVV10": -0.54, "CCSD(T) on a cluster": -0.46, "HSE06-D3(BJ)": -0.49, "rev-vdW-DF2": -0.5, "RPBE": -0.07, "ωB97M-V on a cluster": -0.5}, {"member": "Si(110), with one H on each top Si atom; site 1; (*Si)(*SiH)₂SiH; bond to *SiH (a chain bond)", "note": "Its own record lists a doubt.", "r²SCAN+rVV10": -0.53, "CCSD(T) on a cluster": -0.45, "HSE06-D3(BJ)": -0.49, "rev-vdW-DF2": -0.49, "RPBE": -0.09, "ωB97M-V on a cluster": -0.49}], "agreement": {"margin": 0.03, "all methods but RPBE and ωB97M-V on a cluster and CCSD(T) on a cluster": {"on_each_member's_sign": {"agree": 7, "disagree": 0}, "on_each_pair's_order": {"agree": 10, "disagree": 0, "too_close_to_tell": 11}}, "all methods": {"on_each_member's_sign": {"agree": 4, "disagree": 2, "too_close_to_tell": 1}, "on_each_pair's_order": {"agree": 0, "disagree": 10, "too_close_to_tell": 11}}, "HSE06-D3(BJ) against r²SCAN+rVV10": {"on_each_member's_sign": {"agree": 7, "disagree": 0}, "on_each_pair's_order": {"agree": 10, "disagree": 0, "too_close_to_tell": 11}, "mean_difference": 0.0586, "mean_absolute_difference_as_percent_of_the_mean_size": 10.1, "mean_absolute_difference_in_changes_between_members_as_percent_of_their_mean_size": 30.1}, "rev-vdW-DF2 against r²SCAN+rVV10": {"on_each_member's_sign": {"agree": 7, "disagree": 0}, "on_each_pair's_order": {"agree": 10, "disagree": 0, "too_close_to_tell": 11}, "mean_difference": 0.06, "mean_absolute_difference_as_percent_of_the_mean_size": 10.4, "mean_absolute_difference_in_changes_between_members_as_percent_of_their_mean_size": 38.4}, "RPBE against r²SCAN+rVV10": {"on_each_member's_sign": {"agree": 4, "disagree": 2, "too_close_to_tell": 1}, "on_each_pair's_order": {"agree": 0, "disagree": 10, "too_close_to_tell": 11}, "mean_difference": 0.56, "mean_absolute_difference_as_percent_of_the_mean_size": 96.8, "mean_absolute_difference_in_changes_between_members_as_percent_of_their_mean_size": 235.6}, "ωB97M-V on a cluster against r²SCAN+rVV10": {"on_each_member's_sign": {"agree": 7, "disagree": 0}, "on_each_pair's_order": {"agree": 10, "disagree": 0, "too_close_to_tell": 11}, "mean_difference": 0.0529, "mean_absolute_difference_as_percent_of_the_mean_size": 9.1, "mean_absolute_difference_in_changes_between_members_as_percent_of_their_mean_size": 19.2}, "CCSD(T) on a cluster against r²SCAN+rVV10": {"on_each_member's_sign": {"agree": 2, "disagree": 0}, "on_each_pair's_order": {"agree": 0, "disagree": 0, "too_close_to_tell": 1}, "mean_difference": 0.08, "mean_absolute_difference_as_percent_of_the_mean_size": 15.0, "mean_absolute_difference_in_changes_between_members_as_percent_of_their_mean_size": null}}}, {"quantity": "the reaction energy, in eV", "methods_and_checks": ["Plane-wave PAW DFT on slabs in VASP 6.6.1, with no zero-point terms. A learned potential proposed the structures, r²SCAN+rVV10 converged them, and any other method is a single point on those. Where 17 saddles from the same search were set against experiments, mostly for small molecules on silicon and metals, r²SCAN+rVV10's energy from the gas was off by 0.38 eV on average (70% of their mean size), and too low in 16. Against seven measured activation energies of eliminations from silanes, halodisilanes and germanes in the gas, r²SCAN+rVV10 with zero-point terms was off by 0.18 eV on average (8%), and missed our mark on the changes between like reactions (0.28 eV off, or about 100% of their mean size). On those molecules ωB97M-V (7%) and CCSD(T) (5%) met our marks. The highest step of one atom's removal didn't predict the measured activation energies of eight whole etches of Si and SiO₂, and missed our mark. Three of those, all by halogens or their atoms, had a stage for which no path to a stable product was found, and the other five were off by 0.8 eV on average (about 80%). These checks, and any counts of repeated searches, are from calculations in our DFT code, another code. The quickest 26 of 28 steps that were searched afresh in both codes had the same sort of outcome, though in one a search found only a part of the path. Their r²SCAN+rVV10 barriers and other energies differed by a mean 0.018 eV (under 2%), and by at most 0.05 eV but for two reaction energies (0.13 and 0.28 eV), whose searches probably found different products. The other 2 weren't compared. RPBE has no dispersion term, so can put a state that dispersion binds, as it does a large adsorbed molecule, far too high. The methods' agreement is therefore also counted without it. A value “on a cluster” is a hybrid's on the slab, corrected to the named method on a cluster that is cut from it, and so isn't independent of that hybrid's."], "members": [{"member": "Ge(100)-(2×1), with one H on each dimer atom; site 1; (*Ge)₂(*GeH)GeH; bond to *Ge (a back bond)", "note": "It's to the lowest product found. The path's own is +0.71 eV in r²SCAN+rVV10. ", "r²SCAN+rVV10": 0.62, "HSE06-D3(BJ)": 0.77, "rev-vdW-DF2": 0.65, "RPBE": 1.03}, {"member": "Ge(100)-(2×1), with one H on each dimer atom; site 1; (*Ge)₂(*GeH)GeH; bond to *GeH (a dimer bond)", "note": "It's to the lowest product found. The path's own is +0.05 eV in r²SCAN+rVV10. ", "r²SCAN+rVV10": -0.04, "HSE06-D3(BJ)": 0.06, "rev-vdW-DF2": 0.02, "RPBE": 0.45}, {"member": "Ge(110), with one H on each top Ge atom; site 1; (*Ge)(*GeH)₂GeH; bond to *Ge (a back bond)", "note": "It's to the lowest product found. The path's own is +0.57 eV in r²SCAN+rVV10.", "r²SCAN+rVV10": 0.52, "HSE06-D3(BJ)": 0.67, "rev-vdW-DF2": 0.48, "RPBE": 0.69}, {"member": "Ge(110), with one H on each top Ge atom; site 1; (*Ge)(*GeH)₂GeH; bond to *GeH (a chain bond)", "r²SCAN+rVV10": 0.95, "HSE06-D3(BJ)": 1.05, "rev-vdW-DF2": 1.0, "RPBE": 1.47, "ωB97M-V on a cluster": 0.97}, {"member": "Ge(111), with one H on each top Ge atom; site 1; (*Ge)₃GeH; bond to *Ge (a back bond)", "r²SCAN+rVV10": 0.9, "HSE06-D3(BJ)": 1.04, "rev-vdW-DF2": 0.91, "RPBE": 1.34, "ωB97M-V on a cluster": 0.93}, {"member": "Si(110), with one H on each top Si atom; site 1; (*Si)(*SiH)₂SiH; bond to *Si (a back bond)", "note": "Its own record lists a doubt. It's to the lowest product found. The path's own is -0.21 eV in r²SCAN+rVV10.", "r²SCAN+rVV10": -0.28, "HSE06-D3(BJ)": -0.1, "rev-vdW-DF2": -0.23, "RPBE": 0.05}, {"member": "Si(110), with one H on each top Si atom; site 1; (*Si)(*SiH)₂SiH; bond to *SiH (a chain bond)", "note": "Its own record lists a doubt.", "r²SCAN+rVV10": 0.21, "CCSD(T) on a cluster": 0.25, "HSE06-D3(BJ)": 0.32, "rev-vdW-DF2": 0.28, "RPBE": 0.8, "ωB97M-V on a cluster": 0.14}], "agreement": {"margin": 0.03, "all methods but RPBE and ωB97M-V on a cluster and CCSD(T) on a cluster": {"on_each_member's_sign": {"agree": 6, "disagree": 1}, "on_each_pair's_order": {"agree": 20, "disagree": 0, "too_close_to_tell": 1}}, "all methods": {"on_each_member's_sign": {"agree": 5, "disagree": 2}, "on_each_pair's_order": {"agree": 19, "disagree": 1, "too_close_to_tell": 1}}, "HSE06-D3(BJ) against r²SCAN+rVV10": {"on_each_member's_sign": {"agree": 6, "disagree": 1}, "on_each_pair's_order": {"agree": 20, "disagree": 0, "too_close_to_tell": 1}, "mean_difference": 0.133, "mean_absolute_difference_as_percent_of_the_mean_size": 26.4, "mean_absolute_difference_in_changes_between_members_as_percent_of_their_mean_size": 6.4}, "rev-vdW-DF2 against r²SCAN+rVV10": {"on_each_member's_sign": {"agree": 6, "disagree": 0, "too_close_to_tell": 1}, "on_each_pair's_order": {"agree": 21, "disagree": 0}, "mean_difference": 0.0329, "mean_absolute_difference_as_percent_of_the_mean_size": 8.8, "mean_absolute_difference_in_changes_between_members_as_percent_of_their_mean_size": 7.5}, "RPBE against r²SCAN+rVV10": {"on_each_member's_sign": {"agree": 5, "disagree": 2}, "on_each_pair's_order": {"agree": 20, "disagree": 1}, "mean_difference": 0.421, "mean_absolute_difference_as_percent_of_the_mean_size": 83.8, "mean_absolute_difference_in_changes_between_members_as_percent_of_their_mean_size": 28.8}, "ωB97M-V on a cluster against r²SCAN+rVV10": {"on_each_member's_sign": {"agree": 3, "disagree": 0}, "on_each_pair's_order": {"agree": 3, "disagree": 0}, "mean_difference": -0.00667, "mean_absolute_difference_as_percent_of_the_mean_size": 5.8, "mean_absolute_difference_in_changes_between_members_as_percent_of_their_mean_size": 13.5}}}]}